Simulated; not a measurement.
{"formula": "CuSbS2", "space_group": "Pnma", "property": "the optical frequencies, with the atoms that move in each", "method": {"name": "lattice dynamics at Γ, starting from the crystal as relaxed in r²SCAN+rVV10", "program": "our DFT code", "run_in": "r²SCAN+rVV10", "as_run": ["Our DFT code calculated the vibrations at Γ from displacements in r²SCAN+rVV10, for the relaxed crystal."], "in_general": "The harmonic frequencies at the zone centre of the primitive cell are calculated in the ground state's own method and magnetic order, for a metal or an insulator. They leave out the longitudinal shift, anharmonicity and the rest of the zone, so they can't show that a crystal is stable. Against 15 or more crystals' measurements, r²SCAN's and HSE06's highest frequency was typically 2 or 3% off, more if soft. Our DFT code gives the force constants, or VASP the forces on displaced atoms, from which our own scripts take them. The scripts impose the crystal's symmetry and the acoustic sum rule, and find the modes."}, "notes": ["Our DFT code calculated the vibrations at Γ from displacements in r²SCAN+rVV10, for the relaxed crystal."], "structure": {"cell": {"a": 6.045, "b": 3.772, "c": 14.409}, "sites": [["Cu", "4c", 0.2458, 0.25, 0.1736], ["Sb", "4c", 0.2738, 0.25, 0.9364], ["S", "4c", 0.1216, 0.25, 0.3224], ["S", "4c", 0.378, 0.25, 0.5986]], "relaxed_in": "r²SCAN+rVV10", "starting_structure": "a measured one from the Crystallography Open Database"}, "values": {"lowest_optical_vibration_at_Γ_in_cm⁻¹": 33, "highest_vibration_at_Γ_without_the_longitudinal_shift_in_cm⁻¹": 347}, "notes_on_the_results": {"notes": ["Optical vibrations at Γ in cm⁻¹, each with the element that has the largest share of its kinetic energy: 33 (79% Sb), 37 (78% Sb), 43 (84% Sb), 46 (62% Sb), 52 (49% Cu), 60 (66% Sb), 62 (47% Cu), 65 (72% Cu), 66 (76% Cu), 72 (74% Cu), 72 (56% Sb), 78 (41% Cu), 91 (53% Cu), 106 (60% Sb), 110 (65% Sb), 131 (62% Cu), 133 (68% Cu), 134 (70% Cu), 145 (40% Cu), 145 (77% Cu), 150 (63% Cu), 173 (77% S), 173 (56% S), 175 (92% S), 186 (78% S), 204 (74% S), 211 (88% S), 212 (87% S), 232 (89% S), 244 (80% S), 253 (77% S), 254 (88% S), 258 (79% S), 260 (82% S), 262 (82% S), 283 (86% S), 287 (85% S), 313 (88% S), 318 (88% S), 323 (87% S), 329 (90% S), 331 (87% S), 335 (92% S), 340 (91% S), 347 (88% S). In a polar crystal these are the transverse frequencies.", "Each element's frequency in cm⁻¹, if one of its atoms moved in every primitive cell, all in step, with the other atoms held, as a root mean square over sites and directions: Cu 135, Sb 128 and S 251. That leaves out the forces between an atom and its own copies, the nearest 3.8 Å away, so an atom that moved alone could be far faster. The root mean square of all the frequencies at Γ, with the three acoustic ones as zero, is 200 cm⁻¹."]}, "run_times": {"this_calculation": ["Our DFT code, r²SCAN+rVV10 finite-difference Γ-point phonons with their ground state, 2 runs (16 atoms): 6.0 min (80 k-points) and 9.2 min (264 k-points) on 16 vCPUs (AMD EPYC)."]}}